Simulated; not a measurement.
{"formula": "Cu3NbS4", "space_group": "P-43m", "property": "the gap in a hybrid made for molecules, with unscreened exchange at long range", "method": {"name": "a long-range corrected hybrid, starting from the crystal as relaxed in r²SCAN", "program": "dft", "settings": {"hybrid": "LC-wPBE"}, "run_in": "LC-ωPBE", "as_run": ["The DFT code calculated the crystal as relaxed in r²SCAN, with no atom moved, in LC-ωPBE, which has no exact exchange at short range and 100% at long range, on PBE."], "in_general": "CAM-B3LYP (Yanai et al., 2004) and LC-ωPBE (Vydrov and Scuseria, 2006) lack a crystal's screening. Spin–orbit coupling and zero-point motion are left out. Allowing for those, in our tests CAM-B3LYP's gaps were 1 to 3 eV too wide in semiconductors and main-group oxides, and LC-ωPBE's 4 to 5, reaching 5 and 7 with partly filled d shells. CAM-B3LYP was within about 1 eV in alkali halides and alkaline-earth fluorides. The DFT code gives the levels and the moments. Our own scripts find the band edges, taking levels between the k-mesh's points from a like hybrid of shorter range."}, "notes": ["The DFT code calculated the crystal as relaxed in r²SCAN, with no atom moved, in LC-ωPBE, which has no exact exchange at short range and 100% at long range, on PBE."], "values": {"band_gap_by_LC-ωPBE_in_eV": 7.36}, "structure": {"cell": {"a": 5.485}, "sites": [["Cu", "3c", 0, 0.5, 0.5], ["Nb", "1b", 0.5, 0.5, 0.5], ["S", "4e", 0.2568, 0.2568, 0.2568]], "relaxed_in": "r²SCAN", "starting_structure": "a measured one from the Crystallography Open Database"}, "notes_on_the_results": {"notes": ["Band gap (LC-ωPBE): 7.36 eV, indirect, from R to X. The least direct gap is 7.89 eV, at a point near k = (0.5, 0.5, 0.3). r²SCAN's own gap is 1.83 eV, and its least direct gap is 2.26 eV. Here k is in the reciprocal axes of the conventional cell."]}, "run_times": {"this_calculation": ["LC-ωPBE single point (8 atoms, 54 k-points): 18 s on 16 vCPUs (AMD EPYC).", "The DFT code, double-range-separated hybrid single point with band energies (8 atoms, 54 k-points, bands at 6 k-points): 44 s on 16 vCPUs (AMD EPYC).", "Together these used 17 vCPU-minutes."]}}